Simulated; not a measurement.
{"formula": "Rb2CuGeCl5", "space_group": "Cmc2_1", "property": "effective masses", "method": {"name": "r²SCAN+rVV10 without spin–orbit coupling or phonons, as the bare bands' conductivity masses, averaged over each edge's carriers at 300 K", "program": "The DFT code and BoltzTraP2 26.3.1"}, "notes": ["A carrier's mass is the harmonic mean over directions.", "The distance to the next band is the least at one k-point, among the states within 0.1 eV of the edge.", "Values are capped at 50 mₑ. A heavier mass is only rough, and the interpolation's noise can make it far too light.", "Coordinates of k are in the reciprocal axes of the conventional cell.", "The remaining notes are on the crystal's structure and ground state.", "r²SCAN binds monovalent Cu in halides too weakly against divalent Cu and the metal, by 0.3 to 0.5 eV for each Cu atom in our tests against measurement. So it makes the real CuCl, CuBr and CuI unstable, and halides with less Cu too stable.", "r²SCAN+rVV10 puts Cu's and Ag's filled d levels too high, so such a compound's gap is typically 1 to 2 eV too narrow, and can close."], "caution": "Some of these results are doubtful; see the notes after them.", "structure": {"cell": {"a": 3.994, "b": 18.567, "c": 12.96}, "sites": [["Rb", "4a", 0, 0.1186, 0], ["Rb", "4a", 0, 0.1197, 0.3977], ["Cu", "4a", 0, 0.4705, 0.2112], ["Ge", "4a", 0, 0.2073, 0.6979], ["Cl", "4a", 0, 0.0345, 0.6315], ["Cl", "4a", 0, 0.2913, 0.0584], ["Cl", "4a", 0, 0.2904, 0.3384], ["Cl", "4a", 0, 0.3354, 0.6976], ["Cl", "4a", 0, 0.4881, 0.3816]], "relaxed_in": "r²SCAN+rVV10", "starting_structure": "a calculated one from the Alexandria database"}, "values": {"electron_mass_mₑ": 0.87, "electron_masses_by_direction_mₑ": {"along a": 0.33, "along c": 2.2, "along b": "over 50"}, "electron_density_of_states_mass_mₑ": 2.3, "effective_density_of_conduction_states_at_300_K_per_cm3": 8.8e+19, "conduction_bottom_at": "Γ", "distance_to_the_next_conduction_band_eV": 0.01, "hole_mass_mₑ": 2.7, "hole_masses_by_direction_mₑ": {"along a": 1.0, "along c": 7.2, "along b": "over 50"}, "hole_density_of_states_mass_mₑ": 7.3, "effective_density_of_valence_states_at_300_K_per_cm3": 5e+20, "valence_top_at": "Γ", "distance_to_the_next_valence_band_eV": 0.0}, "ground_state": {"method": "r²SCAN+rVV10", "program": "dft", "energy_above_hull_meV_per_atom": 59, "magnetic_order": "none"}, "notes_on_the_results": {"notes": ["Electrons, whose edge lies at Γ: 0.33 mₑ along a, 2.20 along c and 780 along b, with a harmonic mean of 0.87. Their density-of-states mass, with all bands and valleys, is 2.31 mₑ. At the edge's own wavevector, the next band lies 0.20 eV higher. Among the states within 0.1 eV of the edge, that vertical distance falls to about 0.01 eV.", "Holes, whose edge lies at Γ: 1.01 mₑ along a, 7.23 along c and 3900 along b, with a harmonic mean of 2.66. Their density-of-states mass, with all bands and valleys, is 7.32 mₑ. Two bands meet at the edge, to within 5 meV.", "With spin–orbit coupling the conduction bottom is at a point near k = (0, 0.5, 0), so the electrons' masses may differ from these.", "The gap of these bands, 1.58 eV, is well under HSE06's with spin–orbit coupling, 2.77, so their edges may be other states than the real ones, or have other shapes."], "on_the_method": {"known_error": "These bands' gap is far from HSE06's, which our tests don't cover, and a light band's mass can then be off by a factor of two or more."}}, "run_times": {"this_property": ["r²SCAN+rVV10 single point with band energies, 6 runs (18 atoms, 20 k-points): from 10 s (bands at 74 k-points) to 2.1 min (bands at 320 k-points) on 16 vCPUs, summing to 5.6 min.", "r²SCAN+rVV10 single point with band energies (18 atoms, 20 k-points, bands at 2 k-points): 26 s on 4 vCPUs (Intel Xeon).", "BoltzTraP2, band interpolation and Boltzmann transport (18 atoms, 6 bands, 360 irreducible k-points): 14 s on 4 vCPUs (AMD EPYC).", "Together these used 93 vCPU-minutes."]}}